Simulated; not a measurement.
{"formula": "Cs4Na2BiAs", "space_group": "P-6m2", "property": "band gap", "method": {"name": "HSE06, without phonons or spin–orbit coupling, but for the values that name the coupling", "program": "dft", "known_error": "In our tests on 56 compounds of Tl, Pb or Bi, HSE06 without spin–orbit coupling missed the measured gap by 0.5 eV on average, and was usually too wide."}, "notes": ["The change that spin–orbit coupling makes to the gap is from HSE06 made self-consistent with it.", "The gap with the coupling is the one to compare with measurement.", "In our tests on 16 gaps under 4 eV, HSE06 with the coupling was 0.2 eV narrower than measured on average, and it can be 1 eV narrower in an ionic crystal.", "The remaining notes are on the crystal's structure and ground state.", "The ground state's two gaps alone don't show whether spin–orbit coupling has inverted the bands."], "caution": "Some of these results are doubtful; see the notes after them.", "structure": {"cell": {"a": 5.662, "c": 12.277}, "sites": [["Cs", "2g", 0, 0, 0.3445], ["Cs", "2h", "1/3", "2/3", 0.172], ["Na", "1e", "2/3", "1/3", 0], ["Na", "1f", "2/3", "1/3", 0.5], ["Bi", "1a", 0, 0, 0], ["As", "1d", "1/3", "2/3", 0.5]], "relaxed_in": "r²SCAN+rVV10", "starting_structure": "a calculated one from the Open Quantum Materials Database"}, "values": {"band_gap_eV": 0.68, "gap_type": "direct", "valence_top_at": "Γ", "conduction_bottom_at": "Γ", "least_direct_gap_eV": 0.68, "band_gap_with_spin_orbit_eV": 0.24, "least_direct_gap_with_spin_orbit_eV": 0.24}, "ground_state": {"method": "r²SCAN+rVV10", "program": "dft", "energy_above_hull_meV_per_atom": 28, "band_gap_eV": 0.53, "band_gap_with_spin_orbit_eV": 0.16, "magnetic_order": "none"}, "notes_on_the_results": {"notes": ["In so narrow a gap the coupling may have inverted the bands, which this calculation doesn't check."]}, "run_times": {"this_property": ["HSE06 single point with band energies, 3 runs (8 atoms): from 19 s (18 k-points, bands at 2 k-points) to 46 s (75 k-points, bands at 5 k-points) on 16 vCPUs (Intel Xeon), summing to 98 s.", "HSE06+SOC single point (8 atoms, 32 k-points): 1.8 min on 16 vCPUs (Intel Xeon).", "HSE06+SOC single point with band energies, 2 runs (8 atoms, 32 k-points, bands at 3 k-points): 4.7 to 6.1 min each on 16 vCPUs (Intel Xeon).", "Together these used 3.8 vCPU-hours."]}}